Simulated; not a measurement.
{"formula": "Ce2Ni21B6", "space_group": "Fm-3m", "property": "electric field gradients and quadrupole couplings", "method": {"name": "r²SCAN", "program": "our DFT code", "known_error": "In our tests on 74 crystals, 83 quadrupole couplings of various elements lay typically 10% from the measured ones, and within 25% four times in five, though small ones can be far off."}, "notes": ["The gradients are for atoms at rest. Vzz is the tensor's principal value of largest size. A coupling is the size of eQVzz/h, for the isotope's tabulated quadrupole moment Q (Stone, IAEA, INDC(NDS)-0833, 2021). A site's number counts its element's sites in the structure's order.", "Spin–orbit coupling is left out, which can move the gradients at and beside Ce. In our tests it moved some heavy elements' by next to nothing, and Bi's in Bi₂Se₃ by over half.", "The remaining notes are on the crystal's structure and ground state.", "r²SCAN leaves the 4f electron of trivalent Ce at the Fermi level, which can make an insulator a metal. A partly filled 4f shell has several states in r²SCAN, and a calculation can end in one that is up to 0.1 eV per atom above the lowest."], "caution": "Some of these results are doubtful; see the notes after them.", "values": {"sites": {"Ce": {"Vzz_1e21_V_per_m2": 0.0}, "Ni1": {"Vzz_1e21_V_per_m2": 0.0}, "Ni2": {"Vzz_1e21_V_per_m2": 5.68, "asymmetry": 0.0, "isotope": "61Ni", "quadrupole_coupling_size_MHz": 22.3, "highest_NQR_line_MHz": 11.1}, "Ni3": {"Vzz_1e21_V_per_m2": -1.77, "asymmetry": 0.01, "isotope": "61Ni", "quadrupole_coupling_size_MHz": 6.92, "highest_NQR_line_MHz": 3.46}, "B": {"Vzz_1e21_V_per_m2": 0.26, "asymmetry": 0.0, "Vzz_axis": "along ⟨100⟩", "isotope": "11B", "quadrupole_coupling_size_MHz": 0.257, "highest_NQR_line_MHz": 0.128}}}, "structure": {"cell": {"a": 10.598}, "sites": [["Ce", "8c", 0.25, 0.25, 0.25], ["Ni", "4a", 0, 0, 0], ["Ni", "32f", 0.3867, 0.3867, 0.3867], ["Ni", "48h", 0, 0.1686, 0.1686], ["B", "24e", 0.2682, 0, 0]], "relaxed_in": "r²SCAN", "starting_structure": "a measured one from the Crystallography Open Database"}, "ground_state": {"method": "r²SCAN", "program": "our DFT code", "energy_above_hull_meV_per_atom": 13, "magnetic_order": "none"}, "notes_on_the_results": {"notes": ["Among the atoms of B, Vzz lies along 3 different directions.", "By Löwdin's projections, B's p orbital along the axis of Vzz holds 0.96 electrons, and the two across it 0.99 each on average. These counts move charge from anions to cations, so they compare only between sites with like neighbours, and to about 0.03 electron. In our tests an imbalance of under 0.2 electron followed the gradient poorly.", "The gradient at Ni2 and Ni3 is less sure than the known error says. In our repeats of gradients over 0.3 × 10²¹ V/m² that passed our other checks, our DFT code's and VASP's sizes differed by over a quarter at 17 of 48 sites of Ni and 12 of 44 of Ir, against 4% of all others.", "At Ni2 and Ni3, a coarser mesh of k-points may change the gradient by up to a quarter, or by 0.04 × 10²¹ V/m² where it is small."]}, "run_times": {"this_property": ["Our DFT code, r²SCAN single point with electric field gradients (29 atoms, 7×7×7 k-mesh): 24 s on 16 vCPUs (AMD EPYC).", "Our DFT code, r²SCAN single point with electric field gradients (29 atoms, 6×6×6 k-mesh): 51 s on 4 vCPUs (AMD EPYC).", "Our DFT code, r²SCAN single point (29 atoms, 7×7×7 k-mesh): 30 s on 16 vCPUs (Intel Xeon).", "Together these used 18 vCPU-minutes."]}}